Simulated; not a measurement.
{"formula": "CaMg2(SO4)3", "space_group": "P6_3/m", "property": "lattice thermal conductivity", "of": {"temperature_K": 300}, "method": {"name": "harmonic phonons by finite displacements in r²SCAN", "program": "Our DFT code for the forces and phonopy 4.13 for the interpolation, with our own scripts for the force constants and sums", "known_error": "In our tests of r²SCAN, 11 of 136 crystals with a measured structure had an imaginary mode, and in 7 crystals whose lowest mode was at 20i to 73i cm⁻¹, VASP's lay within 9 cm⁻¹ of it."}, "notes": ["The remaining notes are on the crystal's structure and ground state.", "The gap in r²SCAN is typically 20 to 30% too narrow, by our tests."], "caution": "Some of these results are doubtful; see the notes after them.", "structure": {"cell": {"a": 8.323, "c": 7.381}, "sites": [["Ca", "2b", 0, 0, 0], ["Mg", "4f", "1/3", "2/3", 0.0484], ["S", "6h", 0.3624, 0.033, 0.25], ["O", "6h", 0.0441, 0.203, 0.25], ["O", "6h", 0.1254, 0.5235, 0.25], ["O", "12i", 0.1442, 0.7052, 0.5854]], "relaxed_in": "r²SCAN", "starting_structure": "a calculated one from the Materials Project"}, "values": {"conductivity_W_per_m_K": null}, "ground_state": {"method": "r²SCAN", "program": "our DFT code", "energy_above_hull_meV_per_atom": 6, "magnetic_order": "none"}, "notes_on_the_results": {"notes": ["No conductivity was calculated, since the Boltzmann equation needs every phonon to be real.", "There are imaginary modes at 2 of the 4 wavevectors that were calculated. The lowest calculated mode is 69i cm⁻¹ at M. It has 52% of its kinetic energy on O and 41% on Ca. Ca moves furthest. So the crystal would distort at 0 K, unless zero-point motion prevents it. Heat can make such a structure stable, which harmonic phonons can't show."]}, "run_times": {"this_property": ["Our DFT code, r²SCAN single point (36 atoms, 48 k-points): 23 s on 4 vCPUs (AMD EPYC).", "Our DFT code, r²SCAN single point, 91 runs: from 16 s (36 atoms, 48 k-points) to 63 s (72 atoms, 24 k-points) on 16 vCPUs (AMD EPYC), summing to 50 min.", "Our DFT code, r²SCAN DFPT permittivity and Born charges with their ground state (36 atoms, 3×3×3 k-mesh, further k-points of its own for the field's response): 21 s on 16 vCPUs (AMD EPYC).", "phonopy, phonon spectrum and thermal properties from given force constants (36 atoms): 26 s on 4 vCPUs (Intel Xeon).", "phonopy, phonon density of states from given force constants (36 atoms): 8 s on 4 vCPUs (Intel Xeon).", "Together these used 13 vCPU-hours."]}}